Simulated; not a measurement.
{"formula": "CaPtSn", "space_group": "Pnma", "property": "Mössbauer parameters", "of": {"nucleus": "119Sn"}, "method": {"name": "r²SCAN", "program": "dft", "known_error": "In our tests its isomer shifts missed 27 measured ones by 0.12 mm/s on average, and its splittings were typically a quarter off, and too large for tin(II)."}, "notes": ["The parameters are for atoms at rest. Velocities are for the γ ray of 23.87 keV. The splitting has the sign of eQVzz, for the excited level's tabulated quadrupole moment Q of −132 mb (Stone, IAEA, INDC(NDS)-0833, 2021).", "The isomer shift is against CaSnO₃ or SnO₂, from the density at the nucleus by a straight line that is fitted to the measured shifts of 27 sites. How well it ranks similar crystals hasn't been tested.", "Spin–orbit coupling is left out, which can move the gradients at and beside Pt and Sn. In our tests it moved some heavy elements' by next to nothing, and Bi's in Bi₂Se₃ by over half."], "structure": {"cell": {"a": 7.352, "b": 4.607, "c": 7.93}, "sites": [["Ca", "4c", 0.0186, 0.25, 0.187], ["Pt", "4c", 0.2909, 0.25, 0.8961], ["Sn", "4c", 0.1681, 0.25, 0.5755]], "relaxed_in": "r²SCAN", "starting_structure": "a calculated one from the Materials Project"}, "values": {"sites": {"Sn": {"isomer_shift_mm_per_s": 1.73, "quadrupole_splitting_mm_per_s": -0.89, "Vzz_1e21_V_per_m2": 10.5, "asymmetry": 0.36, "Vzz_axis": "at 63° to its shortest bond (to Pt)"}}}, "ground_state": {"method": "r²SCAN", "program": "dft", "energy_above_hull_meV_per_atom": 0, "magnetic_order": "none"}, "notes_on_the_results": {"notes": ["By Löwdin's projections, Sn's valence shell holds 1.42 s and 2.99 p electrons, of which the p orbital along the axis of Vzz holds 0.93 electrons, and the two across it 1.03 each on average. These counts move charge from anions to cations, so they compare only between sites with like neighbours, and to about 0.03 electron. In our tests an imbalance of under 0.2 electron followed the gradient poorly. In a few test crystals an s electron was worth about +3.6 mm/s of shift, and a p electron −0.4."]}, "run_times": {"this_property": ["r²SCAN single point with electric field gradients (12 atoms, 672 k-points): 15 s on 16 vCPUs (AMD EPYC).", "r²SCAN single point with electric field gradients (12 atoms, 320 k-points): 20 s on 4 vCPUs (AMD EPYC).", "r²SCAN single point (12 atoms, 320 k-points): 47 s on 4 vCPUs (AMD EPYC).", "Together these used 8.5 vCPU-minutes."]}}